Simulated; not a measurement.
{"formula": "Hf5Ru6Ga", "space_group": "Immm", "property": "relaxed structure and formation energy", "method": {"name": "r²SCAN", "program": "dft", "known_error": "On alloys and other crystals with few anions or none in our tests, it missed measured formation enthalpies by 0.05 eV per atom and volumes by 1.5% on average. Its competing phases and elements may have used any of our builds. Put on one zero, their energies agreed within 0.13 meV per atom in nine of ten, but about one magnetic run in fifty ended in another state."}, "notes": ["A learned potential took the relaxation's first steps, and DFT finished it. No distortion of lower symmetry was looked for, except any that an order of spins or orbitals brings, so the crystal may be unstable against one.", "The values with spin–orbit coupling rest on a further run, with no atom moved. All the others leave it out.", "The hull is built from a list of measured and predicted phases of these elements, in the same method. Most of those were relaxed by a learned potential and then loosely by DFT, which in a few left the potential's cell as it was.", "In our tests the cohesive energies of 22 transition metals missed by 0.4 eV per atom on average, and a compound carries its elements' errors in proportion.", "The states at the Fermi level are averaged over about 0.1 eV.", "A label such as Hf1 counts that element's sites, in the structure's order.", "The formation energy is relative to hcp Hf, hcp Ru and α-Ga.", "Our list of phases has no other structure of this formula, so none was compared."], "structure": {"cell": {"a": 4.51, "b": 6.405, "c": 13.537}, "sites": [["Hf", "2a", 0, 0, 0], ["Hf", "4i", 0, 0, 0.341], ["Hf", "4j", 0.5, 0, 0.1686], ["Ru", "4h", 0, 0.2528, 0.5], ["Ru", "8l", 0, 0.2496, 0.1668], ["Ga", "2d", 0.5, 0, 0.5]], "relaxed_in": "r²SCAN", "before_relaxation": {"source": "a guess, made by putting other elements into another crystal's structure, and relaxing or resizing it with learned potentials", "space_group": "Immm", "cell": {"a": 4.525, "b": 6.399, "c": 13.542}, "sites": [["Hf", "2a", 0, 0, 0], ["Hf", "4i", 0, 0, 0.3391], ["Hf", "4j", 0.5, 0, 0.1671], ["Ru", "4h", 0, 0.2489, 0.5], ["Ru", "8l", 0, 0.251, 0.1658], ["Ga", "2d", 0.5, 0, 0.5]]}}, "values": {"formation_energy_eV_per_atom": -0.809, "energy_above_hull_meV_per_atom": 0, "cohesive_energy_eV_per_atom": 6.84, "band_gap_eV": 0.0, "states_at_fermi_level_per_eV_per_atom": 0.2, "unenhanced_sommerfeld_coefficient_mJ_per_K2_per_mol_of_atoms": 0.48, "density_g_per_cm3": 13.32, "volume_Å3_per_atom": 16.29, "magnetic_order": "none", "formation_energy_with_spin_orbit_eV_per_atom": -0.817, "band_gap_with_spin_orbit_eV": 0.0, "states_at_fermi_level_with_spin_orbit_per_eV_per_atom": 0.21, "dimensions_of_bonding": 3, "is_polar": false, "nearest_neighbours_Å": {"Hf–Ru": 2.69, "Ru–Ga": 2.77}, "neighbours": {"Hf1": "8 Ru (4 at 2.76 and 4 at 2.77 Å), 2 Ga at 3.20 Å and 4 Hf at 3.21 Å", "Hf2": "8 Ru (2 at 2.69, 4 at 2.77 and 2 at 2.85 Å), 2 Ga at 3.12 Å and 4 Hf (2 at 3.21 and 2 at 3.24 Å)", "Hf3": "8 Ru (2 at 2.75, 4 at 2.76 and 2 at 2.78 Å) and 6 Hf (4 at 3.21 and 2 at 3.24 Å)", "Ru1": "6 Hf (2 at 2.69, 2 at 2.76 and 2 at 2.78 Å), 2 Ga at 2.78 Å and 6 Ru (1 at 3.17, 4 at 3.19 and 1 at 3.24 Å)", "Ru2": "7 Hf at 2.75 to 2.85 Å, 1 Ga at 2.77 Å and 6 Ru (4 at 3.19, 1 at 3.20 and 1 at 3.21 Å)", "Ga": "8 Ru (4 at 2.77 and 4 at 2.78 Å) and 6 Hf (4 at 3.12 and 2 at 3.20 Å)"}, "lowest_mixture_of_other_formulas": [{"formula": "Hf3Ru4Ga", "space_group": "R-3m", "share_of_atoms": 0.667, "formation_energy_eV_per_atom": -0.774, "structure_is_by_analogy": true}, {"formula": "HfRu", "space_group": "Pm-3m", "share_of_atoms": 0.333, "formation_energy_eV_per_atom": -0.864, "structure_is_from": "the Materials Project"}], "energy_above_that_mixture_meV_per_atom": -5}, "notes_on_the_results": {"notes": ["The relaxed crystal is itself among the listed phases, one built by analogy with a form of Ti₅Ru₆Ga.", "No lower state came from starting with parallel spins."]}, "run_times": {"relaxation_and_ground_state": ["The learned potential PET-MAD, first guess at the structure, which DFT may not use (12 atoms): 16 s on 4 vCPUs (AMD EPYC).", "r²SCAN single point, 4 runs (12 atoms): from 13 s (160 k-points, light settings) to 28 s (160 k-points, spin-polarised, light settings) on 4 vCPUs (AMD EPYC), summing to 84 s.", "r²SCAN single point (12 atoms, 480 k-points): 14 s on 16 vCPUs (AMD EPYC).", "r²SCAN relaxation, 2 runs (12 atoms): 13 s (192 k-points, 5 steps) and 20 s (480 k-points, 4 steps) on 16 vCPUs (AMD EPYC).", "r²SCAN single point with band energies (12 atoms, 240 k-points, bands at 194 k-points): 19 s on 16 vCPUs (AMD EPYC).", "r²SCAN single point with density of states (12 atoms, 135 k-points, 1,080-point k-mesh for the density of states): 14 s on 16 vCPUs (AMD EPYC).", "r²SCAN+SOC single point with density of states (12 atoms, 135 k-points, 1,080-point k-mesh for the density of states): 42 s on 16 vCPUs (AMD EPYC).", "Together these used 39 vCPU-minutes."]}}